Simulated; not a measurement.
{"formula": "Y2NiTiO6", "space_group": "R3", "property": "effective masses", "method": {"name": "r²SCAN+U without spin–orbit coupling or phonons, as the bare bands' conductivity masses, averaged over each edge's carriers at 300 K", "program": "The DFT code and BoltzTraP2 26.3.1"}, "notes": ["A carrier's mass is the harmonic mean over directions.", "The distance to the next band is the least at one k-point, among the states within 0.1 eV of the edge.", "The moments are held in their order, which a real crystal may have lost at 300 K. Another order, even of nearly the same energy, can halve or double a heavy mass.", "These masses can depend strongly on the U, and with the same U two codes differed by a quarter in one of our tests. Real carriers in such a crystal may hop as small polarons, which are left out.", "The remaining notes are on the crystal's structure and ground state.", "In our tests on oxides of divalent Mn or Ni, the gap in r²SCAN with a U was mostly too narrow, by up to 1.8 eV.", "r²SCAN+U can choose the wrong magnetic order, or give one to a crystal that really has none."], "caution": "Some of these results are doubtful; see the notes after them.", "values": {"electron_mass_mₑ": 7.1, "electron_masses_by_direction_mₑ": {"in the ab plane": 6.7, "along c": 8.1}, "electron_density_of_states_mass_mₑ": 13, "effective_density_of_conduction_states_at_300_K_per_cm3": 1.2e+21, "distance_to_the_next_conduction_band_of_its_spin_eV": 0.0, "hole_mass_mₑ": 7.9, "hole_masses_by_direction_mₑ": {"in the ab plane": 8.1, "along c": 7.4}, "hole_density_of_states_mass_mₑ": 16, "effective_density_of_valence_states_at_300_K_per_cm3": 1.6e+21, "distance_to_the_next_valence_band_of_its_spin_eV": 0.03}, "structure": {"cell": {"a": 5.44, "c": 13.632}, "sites": [["Y", "3a", 0, 0, 0], ["Y", "3a", 0, 0, 0.4985], ["Ni", "3a", 0, 0, 0.7238], ["Ti", "3a", 0, 0, 0.2241], ["O", "9b", 0.0691, 0.7339, 0.2932], ["O", "9b", 0.0758, 0.36, 0.7961]], "relaxed_in": "r²SCAN+U (U = 2.4 eV on Ni and 1.4 eV on Ti)", "starting_structure": "a calculated one from the Alexandria database"}, "ground_state": {"method": "r²SCAN+U", "program": "dft", "energy_above_hull_meV_per_atom": 54, "magnetic_order": "antiferromagnetic"}, "notes_on_the_results": {"notes": ["The magnetic cell is twice as large as the crystal's primitive cell. That folds the bands, so the next band can be the same one, brought from another wavevector."], "on_the_method": {"known_error": "We have no test on magnets or on bands as narrow as its electrons' and holes', whose masses depend strongly on the functional and the U, and whose real carriers often hop as small polarons."}}, "run_times": {"this_property": ["r²SCAN+U single point with band energies, 5 runs (20 atoms, 196 k-points, spin-polarised): from 14 s (bands at 2 k-points) to 90 s (bands at 320 k-points) on 16 vCPUs (AMD EPYC), summing to 4.8 min.", "BoltzTraP2, band interpolation and Boltzmann transport (20 atoms, 20 bands, 293 irreducible k-points): 8 s on 4 vCPUs (AMD EPYC).", "Together these used 77 vCPU-minutes."]}}